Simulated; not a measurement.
{"formula": "Ba2AuZn", "space_group": "R3m", "property": "Bader charges", "method": {"name": "r²SCAN+rVV10, with Bader's analysis of the density", "program": "our DFT code", "known_error": "In our tests on over 100 crystals, our DFT code's and VASP's mean charges of an element differed by 0.01 e in the median, and by about 0.3 e at most, in perchlorates, where our DFT code's match a calculation with all the electrons."}, "notes": ["A Bader charge is not an oxidation state: in a salt it's usually smaller, and in an alloy it also counts how the atoms share the space.", "Our own script averages the atoms' charges, and gives any maximum of the density on a bond between two like atoms of a non-metal or metalloid to those atoms.", "Electrons between the atoms, as in an electride, count as an atom's unless the density has a maximum there.", "The values leave out spin–orbit coupling."], "structure": {"cell": {"a": 4.638, "c": 25.004}, "sites": [["Ba", "3a", 0, 0, 0], ["Ba", "3a", 0, 0, 0.1678], ["Au", "3a", 0, 0, 0.4172], ["Zn", "3a", 0, 0, 0.7506]], "relaxed_in": "r²SCAN+rVV10", "starting_structure": "a calculated one from the Alexandria database"}, "values": {"mean_charges_e": {"Ba": 0.83, "Au": -1.37, "Zn": -0.29}, "mean_basin_volumes_Å3": {"Ba": 47.7, "Au": 35.0, "Zn": 24.9}}, "ground_state": {"method": "r²SCAN+rVV10", "program": "our DFT code", "energy_above_hull_meV_per_atom": 20, "magnetic_order": "none"}, "run_times": {"this_property": ["Our DFT code, r²SCAN+rVV10 single point with Bader charges (4 atoms, 1,728 k-points): 45 s on 4 vCPUs (AMD EPYC)."]}}